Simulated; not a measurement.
{"formula": "K3AcNp2S6", "space_group": "C2/m", "property": "effective masses", "method": {"name": "r²SCAN+rVV10 without spin–orbit coupling or phonons, as the bare bands' conductivity masses, averaged over each edge's carriers at 300 K", "program": "The DFT code and BoltzTraP2 26.3.1", "known_error": "We have no test on magnets or on f bands, whose masses depend strongly on the functional."}, "notes": ["A carrier's mass is the harmonic mean over directions.", "The distance to the next band is the least at one k-point, among the states within 0.1 eV of the edge.", "A density-of-states mass is that of one band with both spins which would hold as many carriers.", "The moments are held in their order, which a real crystal may have lost at 300 K. Another order, even of nearly the same energy, can halve or double a heavy mass.", "In reality an actinide's 5f bands are much changed by spin–orbit coupling and by correlation, which are left out, so the figures for any edge that is made of them are only a rough guide.", "Coordinates of k are in the reciprocal axes of the conventional cell.", "The remaining notes are on the crystal's structure and ground state.", "A partly filled 5f shell has several states in r²SCAN, and a calculation can end in one that is up to 0.1 eV per atom above the lowest, with another gap and another ranking of the magnetic orders.", "The ground state's moments on neptunium are the spins alone, without the orbital moments that spin–orbit coupling brings. The real moments on neptunium, and their order, may be quite different, or they may vanish.", "r²SCAN puts the filled 5f levels of neptunium too high and the empty ones too low, so the real gap may be much wider than r²SCAN's.", "With spin–orbit coupling a gap in r²SCAN+rVV10 is usually too narrow, so it needn't be nearer the real one than the gap without.", "r²SCAN+rVV10 can choose the wrong magnetic order, or give one to a crystal that really has none."], "caution": "Some of these results are doubtful; see the notes after them.", "values": {"electron_mass_mₑ": 0.49, "electron_masses_by_direction_mₑ": {"along b": 0.39, "at 4° from a": 0.44, "at 4° from the normal to the ab plane": 0.74}, "electron_density_of_states_mass_mₑ": 0.68, "effective_density_of_conduction_states_at_300_K_per_cm3": 1.4e+19, "conduction_bottom_at": "zone-boundary point k = (0, 1, 0)", "distance_to_the_next_conduction_band_of_its_spin_eV": 0.42, "distance_to_the_conduction_bottom_of_the_other_spin_eV": 0.34, "hole_mass_mₑ": 1.8, "hole_masses_by_direction_mₑ": {"along a": 1.2, "along b": 1.3, "normal to the ab plane": 13}, "hole_density_of_states_mass_mₑ": 1.9, "effective_density_of_valence_states_at_300_K_per_cm3": 6.5e+19, "valence_top_at": "Γ", "distance_to_the_next_valence_band_of_its_spin_eV": 0.0, "distance_to_the_valence_top_of_the_other_spin_eV": 2.14}, "structure": {"cell": {"a": 7.342, "b": 12.718, "c": 7.663, "beta": 108.67}, "sites": [["K", "2a", 0, 0, 0], ["K", "4g", 0, 0.3348, 0], ["Ac", "2d", 0, 0.5, 0.5], ["Np", "4h", 0, 0.1669, 0.5], ["S", "4i", 0.2238, 0, 0.7114], ["S", "8j", 0.2439, 0.3266, 0.711]], "relaxed_in": "r²SCAN+rVV10", "starting_structure": "a calculated one from the Alexandria database"}, "ground_state": {"method": "r²SCAN+rVV10", "program": "dft", "energy_above_hull_meV_per_atom": 6, "magnetic_order": "ferromagnetic", "kind_of_order_is_decided_in_this_method": false}, "notes_on_the_results": {"notes": ["Spin–orbit coupling, which is left out, takes much of r²SCAN+rVV10's gap, so the real masses may be far from these, and even several times lighter.", "The gap of these bands, 0.82 eV, is well under HSE06's, 1.70, so their edges may be other states than the real ones, or have other shapes.", "The remaining notes are on the crystal's structure and ground state.", "The magnetic order is undecided, since the lowest states are too close to rank with confidence.", "The gap depends on the order: in r²SCAN+rVV10 and on the same k-points, another state, with opposed spins and no net moment, has a gap that is 0.13 eV wider."]}, "run_times": {"this_property": ["r²SCAN+rVV10 single point with band energies, 6 runs (12 atoms, 120 k-points, spin-polarised): from 36 s (bands at 55 k-points) to 2.3 min (bands at 320 k-points) on 16 vCPUs, summing to 7.3 min.", "BoltzTraP2, band interpolation and Boltzmann transport (12 atoms, 7 bands, 700 irreducible k-points): 33 s on 4 vCPUs (AMD EPYC).", "Together these used 2.0 vCPU-hours."]}}